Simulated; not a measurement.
{"formula": "Sc2ZrN2", "space_group": "R-3m", "property": "optical response and colour of a metal", "method": {"name": "r²SCAN", "program": "dft", "known_error": "In our tests on 21 metals, its reflectance near 633 nm missed the measured one by 4 percentage points in the median, but by 19 to 28 in copper, TiN and AuAl₂, and in an earlier test by 38 in VN."}, "notes": ["The spectrum is that of independent particles, without local fields or spin–orbit coupling. The free electrons' damping isn't calculated, but taken as 0.1 eV. The transitions between bands are smeared by 0.1 eV, and their lifetimes, which would smooth peaks and dips, are left out.", "A reflectance is a flat surface's at normal incidence, and the colour is that of its mirror reflection in daylight. They and ε are means over polarisations. The film is free-standing and has that mean ε, and the sunlight is AM1.5G. The sphere is far smaller than the wavelength, and a value for a range is a mean over photon energy.", "These are the figures of the magnetic order that is given, and can change much with that order. The plasma energy and colour can be far off if the moments are false.", "The lowest plasmon is taken as the first energy at which ε₁ rises through zero with an ε₂ under 2, or under 5 if that zero is sharp. The strongest peak of energy loss can lie far higher. Over 8 eV ε₁ often grazes zero, so the plasmon can be many eV wide, and another zero could have counted. Its energy hasn't been tested against measurement."], "caution": "The crystal's structure or ground state is in some doubt; see the notes after the results.", "structure": {"cell": {"a": 3.234, "c": 23.942}, "sites": [["Sc", "6c", 0, 0, 0.2282], ["Zr", "3a", 0, 0, 0], ["N", "6c", 0, 0, 0.3898]], "relaxed_in": "r²SCAN", "starting_structure": "a calculated one from the Alexandria database"}, "values": {"unscreened_plasma_energy_of_free_electrons_eV": 2.56, "least_unscreened_plasma_energy_over_polarisations_eV": 1.23, "polarisation_of_plasmon_and_onset": "across c", "lowest_plasmon_eV": 14.13, "interband_onset_eV": null, "reflectance_percent": {"450 nm": 46, "550 nm": 51, "633 nm": 54, "650 nm": 56}, "permittivity_at_633_nm": {"ε1": -2.3, "ε2": 12}, "interband_ε2": {"0.5 eV": 62, "0.75 eV": 57, "1 eV": 34, "1.25 eV": 32, "1.5 eV": 19, "2 eV": 12, "3 eV": 6.1, "5 eV": 5.0}, "plasmonic_quality_−ε1/ε2_at_633_nm": 0.2, "colour_CIELAB": {"L*": 77, "a*": 0, "b*": 6, "C*": 6}, "sunlight_absorbed_by_an_opaque_piece_percent": 43, "daylight_through_a_10_nm_film_percent": 36, "width_of_hyperbolic_range_eV": 0.0, "absorption_of_a_small_sphere_in_water_um2_per_um3": {"400 to 700 nm": 30, "700 to 1350 nm": 5.3}, "mean_interband_ε2_from_800_to_2500_nm": 41}, "ground_state": {"method": "r²SCAN", "program": "dft", "energy_above_hull_meV_per_atom": 65, "magnetic_order": "antiferromagnetic"}, "notes_on_the_results": {"notes": ["The free electrons' plasma energy is 2.56 eV (3.0 across c and 1.2 along c). The plasmon is given for light polarised across c, where the crystal conducts best. That polarisation's ε₁ first rises through zero at 0.32 eV, but with an ε₂ of 52 that is too damped to count as a plasmon. The lowest zero that is sharp, or has little loss, is the plasmon at 14.13 eV. By axis, the lowest plasmons are: none under 8 eV (a zero at 0.32 eV is too damped) across c and 3.74 eV (a zero at 0.16 eV is too damped) along c.", "Up to 8 eV, the mean ε₂ of the transitions between bands has a local peak of 74 at 0.6 eV. For light polarised across c, the ε₂ of the transitions between bands is already over 1 at 0.3 eV, the lowest energy that is looked at, so no onset is given. A clear window, in which it stays under 1 just above the plasmon, is looked for only where the plasmon lies under 5 eV.", "At 633 nm, by axis, ε is −5.7 + 9.0i across c and 4.5 + 17i along c. Depending on the polarisation, it reflects 58% across c and 47% along c, a contrast of 11 points.", "Between 0.5 and 5 eV, a small sphere of it in water absorbs with its most prominent peak at 3.43 eV, where its cross-section for each volume is 72 μm² per μm³ and ε is −3.1 + 2.8i for the polarisation that absorbs most. The sphere's plasmon needs ε₁ near −3.5 and a small ε₂.", "From 0.65 eV to 2.35 eV, ε₁ is negative for one polarisation and positive for another, and that is the widest of several such stretches. But to count as hyperbolic it has to be larger in size than ε₂ in both, and no such range is 0.05 eV wide. Within that stretch it comes nearest at 0.84 eV, where ε is −20 + 49i across c and 13 + 28i along c.", "The remaining notes are on the crystal's structure and ground state.", "Only some starts reach its moments, and DFT often gives such a metal moments that the real one lacks, so this one's may not be real."]}, "run_times": {"this_property": ["r²SCAN single point with independent-particle optics (5 atoms, 1,350 k-points, 38 empty bands, k·p interpolation between the k-points, spin-polarised): 66 min on 4 vCPUs (AMD EPYC)."]}}